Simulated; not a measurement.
{"formula": "C13H12ClCuN9S", "space_group": "Cmc2_1", "property": "refractive index and optical absorption", "method": {"name": "r²SCAN+rVV10 by independent particles, moved to HSE06's gap, without excitons, local fields, phonons or spin–orbit coupling", "program": "dft", "known_error": "We have no test on magnets, and in our tests on 54 other crystals with direct gaps over 1.2 eV, it missed the refractive index measured below the gap by 3% on average."}, "notes": ["The onsets share the error of HSE06's gap. In our tests on 44 magnetic insulators of 3d metals, HSE06 missed the measured gap, mostly an edge of absorption, by 0.7 eV on average, and was usually too wide.", "Coordinates of k are in the reciprocal axes of the conventional cell.", "The remaining notes are on the crystal's structure and ground state.", "Without a U, the gap in r²SCAN+rVV10 of a compound with moments on an open d shell can be several times too narrow.", "r²SCAN+rVV10 can choose the wrong magnetic order, or give one to a crystal that really has none."], "caution": "Some of these results are doubtful; see the notes after them.", "values": {"refractive_index_at_long_wavelengths": 1.83, "electronic_permittivity": 3.35, "refractive_index_at_589_nm": 1.88, "refractive_index_at_589_nm_by_polarisation": {"along a": 1.87, "along b": 1.91, "along c": 1.86}, "birefringence_at_long_wavelengths": 0.047, "birefringence_at_589_nm": 0.052, "abbe_number": 24, "onset_of_direct_absorption_at_1_per_μm_eV": 3.36, "onset_above_band_gap_eV": 0.26, "onset_of_direct_absorption_at_10_per_μm_eV": 4.95, "direct_absorption_at_589_nm_per_μm": 0, "efficiency_of_an_ideal_solar_cell_0.5_μm_thick_by_direct_absorption_percent": 1.2}, "structure": {"cell": {"a": 12.88, "b": 9.09, "c": 12.76}, "sites": [["Cu", "4a", 0, 0.1036, -0.0027], ["C", "4a", 0, 0.1588, 0.3088], ["C", "8b", 0.1359, 0.0947, 0.6541], ["C", "8b", 0.1414, 0.3374, 0.8699], ["C", "8b", 0.2096, 0.1792, 0.9759], ["C", "8b", 0.2083, 0.0652, 0.0525], ["C", "8b", 0.2411, 0.1045, 0.6691], ["C", "8b", 0.2471, 0.3541, 0.8645], ["N", "4a", 0, 0.0581, 0.367], ["N", "8b", 0.1161, 0.0116, 0.0809], ["N", "8b", 0.1186, 0.2275, 0.9397], ["N", "8b", 0.2111, 0.2473, 0.4319], ["N", "8b", 0.2145, 0.5023, 0.6044], ["H", "8b", 0.0759, 0.1585, 0.6906], ["H", "8b", 0.0827, 0.4008, 0.8301], ["H", "8b", 0.1341, 0.2642, 0.4482], ["H", "8b", 0.1365, 0.481, 0.5934], ["H", "8b", 0.2043, 0.0718, 0.3205], ["H", "8b", 0.2118, 0.3266, 0.2185], ["S", "4a", 0, 0.2989, 0.2291], ["Cl", "4a", 0, 0.3841, 0.5353]], "relaxed_in": "r²SCAN+rVV10", "starting_structure": "a measured one from the Crystallography Open Database"}, "ground_state": {"method": "r²SCAN+rVV10", "program": "dft", "energy_above_hull_meV_per_atom": 192, "magnetic_order": "ferromagnetic", "kind_of_order_is_decided_in_this_method": false}, "notes_on_the_results": {"notes": ["Every transition is moved up by 1.73 eV, which makes the least direct gap 3.10 eV, as in HSE06. That is also its band gap, to within 0.02 eV.", "The transition across r²SCAN+rVV10's least direct gap, at the zone-boundary point k = (0.5, 0.5, 0), is forbidden or nearly so: its Kane energy 2|p|²/m is under 0.01 eV. The first transition at that point whose mean Kane energy is 1 eV or more lies 1.87 eV higher.", "The polarisations' onsets lie close together: their spread, from where one reaches 1 per μm to where all do, is 0.03 eV.", "Up to 10 eV, the mean ε₂, smoothed by 0.1 eV, has peaks of 0.27 at 3.4 eV, 6.3 at 5.2 eV, 4.3 at 7.2 eV and 2.4 at 9.4 eV.", "Sunlight (AM1.5G) offers 1.4 mA/cm² above the band gap of 3.09 eV, of which a film 500 nm thick on a mirror, with no reflection at its front, absorbs 0.5. With only the radiative loss of a perfect absorber with that gap, a film's efficiency would be 1.2%. That is as uncertain as the absorption near the edge.", "The shift exceeds the gap that it corrects, so the strength of the absorption near the edge is uncertain. Where that absorption is strong, the index is uncertain too, even at long wavelengths. In a magnet one shift for all transitions is crude, and those within an ion's own shell, which colour many such crystals, are missing.", "The remaining notes are on the crystal's structure and ground state.", "The magnetic order is undecided, since the lowest states are too close to rank with confidence."]}, "run_times": {"this_property": ["HSE06 single point with band energies (74 atoms, 16 k-points, bands at 5 k-points, spin-polarised): 2.9 min on 32 vCPUs (Intel Xeon).", "r²SCAN+rVV10 single point with independent-particle optics (74 atoms, 48 k-points, 24-point k-mesh for the optics, 322 bands, k·p interpolation between the k-points, spin-polarised): 3.1 min on 16 vCPUs (Intel Xeon).", "r²SCAN+rVV10 single point with independent-particle optics (74 atoms, 48 k-points, 1 k-point for the optics, 89 empty bands, spin-polarised): 90 s on 16 vCPUs (AMD EPYC).", "Together these used 2.8 vCPU-hours."]}}